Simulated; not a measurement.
{"formula": "SrPd3Si2", "space_group": "C2/m", "property": "band gap", "method": {"name": "HSE06, without phonons or spin–orbit coupling", "program": "dft", "known_error": "In our tests HSE06 closed several narrow gaps, of up to 0.3 eV, and an optical one of 0.75 eV. A zero can also be false where the real crystal has a lower symmetry."}, "caution": "The crystal's structure or ground state is in some doubt; see the notes after the results.", "structure": {"cell": {"a": 14.99, "b": 4.148, "c": 7.676, "beta": 113.49}, "sites": [["Sr", "4i", 0.1609, 0, 0.0793], ["Pd", "4i", 0.0295, 0, 0.3388], ["Pd", "4i", 0.321, 0, 0.5772], ["Pd", "4i", 0.3971, 0, 0.3068], ["Si", "4i", 0.1706, 0, 0.6262], ["Si", "4i", 0.4848, 0, 0.8348]], "relaxed_in": "r²SCAN", "starting_structure": "a calculated one from the Alexandria database"}, "values": {"band_gap_eV": 0.0}, "ground_state": {"method": "r²SCAN", "program": "dft", "energy_above_hull_meV_per_atom": 40, "band_gap_eV": 0.0, "magnetic_order": "none"}, "notes_on_the_results": {"notes": ["The remaining notes are on the crystal's structure and ground state.", "The crystal lies 40 meV per atom above another structure of this formula, one built by analogy with a form of NaPd₃Si₂, in space group Imm2."]}, "run_times": {"this_property": ["HSE06 single point with band energies (12 atoms, 80 k-points, bands at 9 k-points): 22 s on 16 vCPUs (AMD EPYC)."]}}